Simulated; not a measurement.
{"material": "amorphous Si₅₆B₃₈Ca₆ oxide", "nominal_atomic_percent": {"B": 13.82, "Ca": 2.18, "O": 63.64, "Si": 20.36}, "how_its_cells_were_made": "The learned potential PET-MAD-S 1.6 cooled 6 melts of about 101 atoms (starting temperature 3800 to 4500 K) at 100 to 120 K/ps, with its pressure corrected to DFT's, to 45% of their starting temperature, and then to 300 K in a few ps. VASP, in r²SCAN+rVV10 without spin, then relaxed each glass's atoms and volume at 0 K. Springs kept the hot anions from pairing. So fast a quench leaves more disorder than a real glass has, and the composition may really crystallise or unmix.", "caution": "Some of these results are doubtful; see the notes after them.", "cells": 6, "density": {"method": "The volume that VASP's r²SCAN+rVV10 gave after the learned potential's quench.", "known_error": "It was 4% from the measured density (root mean square) in 45 oxide glasses and dense films.", "caution": "Some of these results are doubtful; see the notes after them.", "g_per_cm3": 2.17, "notes_on_the_results": {"caution": ["In cell 1, 9.6% of the volume lies over 2.2 Å from any atom, where another cell of this glass has 2%. Such holes can put the density, the conductivity and the dielectric constants far under a dense film's."]}}, "thermal_conductivity": {"method": "Calculated by the harmonic theory of Allen and Feldman, in r²SCAN+rVV10 without spin, by our plane-wave PAW DFT code. That relaxed each cell's atoms again at its volume, to 0.003 eV/Å, and found its force constants by perturbation theory, at 500 eV and Γ. They were interpolated to 4×4×4 wavevectors, with the long-ranged forces of the Born charges. A mode's diffusivity sums its couplings to the others by the heat flux, and we gave that sum's delta function a Gaussian's standard deviation of 1.6 to 1.7 meV, which is four spacings of the lower half of the modes. The modes have Bose–Einstein statistics, and the structure is frozen at every temperature. Anharmonicity, the long free paths of sound waves, any electrons' heat and a film's interfaces are left out.", "known_error": "It usually reads low, and it failed its check on films. For about 55 bulk oxide glasses at room temperature, it gave a median 0.8 of the measured value, and 0.65 to 1.1 for eight in ten. About a quarter of those were measured as diffusivities, which we multiplied by our own heat capacities. For 19 oxide and nitride films the median was 0.8 too, but that range was 0.5 to 1.6, and it predicted the changes between one laboratory's films no better than assuming none. In–Zn and In–Ga–Zn oxides read 0.45 to 0.75, and no oxide of Hf or Zr could be checked. Other temperatures are nearly unchecked, and the cold values can be much lower still, as Si₃N₄'s was at 100 K.", "numerical_tests": "In tests on three to fourteen oxide cells each, other k-points, a higher cutoff or HSE06 moved the value at 300 K by under 2%. Twice the atoms moved Al₂O₃'s by 2%, and SiO₂'s by −1 ± 8%. VASP's force constants, with our own sum, agreed within 3% in two cells.", "at_300_k_w_per_m_k": 0.75, "its_standard_error_over_the_cells": 0.02, "by_cell_at_300_k_w_per_m_k": {"1": 0.689, "2": 0.724, "3": 0.754, "4": 0.714, "5": 0.81, "6": 0.81}, "thermal_diffusivity_at_300_k_mm2_per_s": 0.446, "by_temperature_w_per_m_k": {"100 K": 0.382, "150 K": 0.52, "200 K": 0.62, "250 K": 0.693, "300 K": 0.75, "400 K": 0.832, "500 K": 0.886, "600 K": 0.923}}, "minimum_thermal_conductivity": {"method": "Cahill and Pohl's formula, for comparison, with the speeds of sound from Voigt's averages of VASP's r²SCAN+rVV10 elastic constants. For those a learned potential proposed how the ions follow a strain.", "known_error": "For about 75 oxides and nitrides, the value at 300 K was a median 1.0 times the measured one, and 0.7 to 1.6 for eight in ten. Such cells' Young's moduli average about a fifth under the measured ones, so the speeds are probably a tenth low.", "longitudinal_and_transverse_speeds_km_per_s": [4.99, 2.98], "at_300_k_w_per_m_k": 0.94, "at_high_temperature_w_per_m_k": 1.0}, "thermodynamics": {"method": "Our harmonic sums over the same r²SCAN+rVV10 modes of our DFT code, at constant volume.", "known_error": "They weren't checked against measurements. They leave out anharmonicity, expansion, the glass transition and the configurational entropy.", "heat_capacity_j_per_g_k": {"100 K": 0.291, "150 K": 0.44, "200 K": 0.569, "250 K": 0.68, "300 K": 0.775, "400 K": 0.926, "500 K": 1.03, "600 K": 1.11}, "vibrational_entropy_at_300_k_j_per_k_and_mole_of_atoms": 14.1, "zero_point_energy_mev_per_atom": 112.0}, "vibrations": {"method": "Our sums over the same harmonic r²SCAN+rVV10 modes and Allen–Feldman diffusivities of our DFT code, with the cells pooled. A participation ratio is 1 where all atoms share a mode's energy equally.", "known_error": "They weren't checked against measurements. In four cells of various glasses, VASP's wavenumbers agreed within about 5 cm⁻¹ (root mean square). So small a cell describes the lowest band poorly, and overstates a localised mode's participation ratio.", "columns": ["per cent of the modes", "their mean diffusivity in mm²/s", "per cent of the conductivity at 300 K", "their mean participation ratio at Γ", "per cent of the infrared intensity at Γ, by the Born charges of every cell"], "by_wavenumber_per_cm": {"0 to 100": [7.3, 0.756, 21.5, 0.43, 0.1], "100 to 200": [11.4, 0.602, 25.8, 0.4, 0.4], "200 to 300": [10.3, 0.505, 18.3, 0.41, 0.8], "300 to 400": [10.9, 0.406, 14.0, 0.44, 2.8], "400 to 500": [9.7, 0.322, 8.6, 0.42, 6.0], "500 to 600": [6.4, 0.226, 3.3, 0.33, 3.4], "600 to 700": [7.2, 0.234, 3.1, 0.24, 3.0], "700 to 800": [5.9, 0.278, 2.4, 0.29, 3.6], "800 to 900": [4.7, 0.137, 0.8, 0.19, 4.5], "900 to 1000": [5.0, 0.108, 0.5, 0.16, 8.1], "1000 to 1100": [5.9, 0.156, 0.6, 0.15, 22.8], "1100 to 1200": [5.9, 0.203, 0.6, 0.17, 12.2], "1200 to 1300": [2.3, 0.119, 0.1, 0.08, 7.2], "1300 to 1400": [3.7, 0.236, 0.2, 0.1, 16.7], "1400 to 1500": [3.0, 0.286, 0.2, 0.1, 7.5], "1500 to 1600": [0.4, 0.101, 0.0, 0.03, 0.8], "2000 to 2100": [0.1, 0.009, 0.0, 0.02, 0.2]}}, "dielectric_response": {"method": "Perturbation theory in r²SCAN+rVV10 by our DFT code, on a shifted 2×2×2 mesh, with the ions' part from the harmonic modes at Γ. One soft mode can dominate that part in a cell, so these are medians over every cell.", "known_error": "These weren't themselves checked against measurements. In 356 oxide cells both constants were a median 2% above those of a method in VASP, whose static constant erred by about 25% against measured oxides. That one was 1.6 to 1.8 times too high for five of nine films with much La or Zr, and only 0.4 to 0.6 of the four highest measured constants, those of Nb₂O₅, SrTa₂O₆, LaLuO₃ and a bismuth borate.", "electronic_dielectric_constant": 2.19, "static_dielectric_constant": 4.02, "mean_born_charges_e": {"B": 2.24, "Ca": 2.28, "O": -1.59, "Si": 3.2}}, "notes_on_the_results": {"caution": ["In these cells, as last relaxed in r²SCAN+rVV10 by our DFT code, boron has only two neighbours within 2 Å at 1 of 84 sites. The learned potential's fast quench often leaves such atoms, which a real glass needn't have. In r²SCAN+rVV10, cells with them typically have a harmonic mode at 1,800 to 2,100 cm⁻¹, which cells without them lack."]}, "run_times": ["r²SCAN+rVV10 relaxation, perturbation theory with a field and Allen–Feldman sums in our DFT code, 6 runs (99 to 102 atoms): 290 to 456 s each on 16 vCPUs (AMD EPYC)."]}